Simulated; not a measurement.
{"material": "amorphous Sb₃₄Te₃₆S₃₀", "family": "selector and phase-change alloys", "design": {"base": "Sb", "second": "S", "second_percent": 30, "third": "Te", "third_percent": 36, "fourth": null, "fourth_percent": 0}, "nominal_atomic_percent": {"S": 30.0, "Sb": 34.0, "Te": 36.0}, "method": "A learned potential (a NEP) cooled 6 melts of about 100 atoms (starting temperature 1200 K) at 0.7 K/ps, under 0.3 GPa, and another, PET-MAD, annealed them. r²SCAN+rVV10 then relaxed each glass's atoms and volume at 0 K. The melts were cooled under a load, which was chosen to bring six trial glasses near their measured densities. So fast a quench leaves more disorder than a real glass has, and the composition may really crystallise or unmix. VASP then calculated the cells in r²SCAN+rVV10 at one k-point, without spin. A cell counts as relaxed if no force is over 0.15 eV/Å. A learned potential proposes how the ions follow a strain or a field, and directions in which it slides are pinned. That can leave one cell's modulus a fifth too high. The moduli are Voigt's averages, an upper bound. Neighbours are counted within 0.4 Å of the sum of their covalent radii but not across four-membered rings, and their means are over the atoms. The mean bond length averages each kind of bond's median. The formation energy is from the elements' crystals and molecules, whose runs had their own cutoff and k-meshes, with no correction. The electrons' responses are plain r²SCAN's. The spectrum is of independent electrons on a finer mesh, with the empty bands raised by HSE06's shift. Tauc's line is fitted where α is 100,000 to 400,000 per cm. The index is at 1550 nm, from that spectrum alone. The index leaves out the defects' absorption, below the Tauc gap or under 0.25 eV in r²SCAN. A nearly gapless cell's index can be a fifth from the others'.", "check_against_measurements": {"summary": "Against measurements on chalcogenide films and glasses, this method's mean error, and its root-mean-square error in a change, were: density 3% low and 4% (32 cases, and 1 with no value); Young's modulus 14% low and 20% (32 cases); index 7% high and 11% (18 cases); dielectric constant κ 4% high and 24% (8 cases, and 2 with no value); Tauc gap 22% low and 29% (27 cases). Over amorphous materials of all sorts, they were 1% high and 2% for 50 bond lengths, and 1% high and 13% for 53 coordination numbers. Between like materials the Tauc gap did no better than predicting no change. There were too few cases to judge dielectric constant κ. No formation energy or thermal conductivity was compared.", "properties": {"density": {"bar": "met", "least_change_taken_as_resolved": "10%"}, "Young's modulus": {"bar": "missed, with an error in a change of 20%, against a bar of 13% and 44% for predicting no change", "least_change_taken_as_resolved": "22%"}, "refractive index": {"bar": "missed, with an error in a change of 11%, against a bar of 3.5% and 22% for predicting no change", "least_change_taken_as_resolved": "13%"}, "mean bond length": {"bar": "missed, with an error in a change of 2.7% among films, against a bar of 2% and 22% for predicting no change", "least_change_taken_as_resolved": "4%"}, "mean coordination number": {"bar": "missed, with an error in a change of 13% (15% among films), against a bar of 10% and 69% for predicting no change", "least_change_taken_as_resolved": "17%"}}, "failed": {"Tauc gap, between like materials": "an error in a change of 29%, against a bar of 9% and 24% for predicting no change"}}, "remarks": ["Tauc's line is fitted to the cells' mean r²SCAN spectrum of independent electrons, raised by that much, where α is 100,000 to 400,000 cm⁻¹."], "density_g_per_cm3": {"mean": 5.089, "standard_error": 0.029, "cells": 6}, "youngs_modulus_gpa": {"mean": 20.15, "standard_error": 0.808, "cells": 6}, "refractive_index": {"mean": 3.909, "standard_error": 0.067, "cells": 4}, "static_dielectric_constant": {"mean": 38.377, "standard_error": 6.621, "cells": 3}, "tauc_gap_ev": {"mean": 0.927, "standard_error": 0.031, "cells": 4}, "mean_coordination": {"mean": 2.507, "standard_error": 0.038, "cells": 6}, "mean_bond_length_angstrom": {"mean": 2.694, "standard_error": 0.009, "cells": 6}, "formation_energy_ev_per_atom": {"mean": -0.088, "standard_error": 0.002, "cells": 6}, "reuss_lower_bound_on_youngs_modulus_gpa": 17.883, "neighbours": {"S": {"Sb": {"number": 2.089, "median_distance_angstrom": 2.505}, "Te": {"number": 0.022, "median_distance_angstrom": 2.602}}, "Sb": {"S": {"number": 1.843, "median_distance_angstrom": 2.505}, "Te": {"number": 1.382, "median_distance_angstrom": 2.917}}, "Te": {"Sb": {"number": 1.306, "median_distance_angstrom": 2.917}, "Te": {"number": 0.833, "median_distance_angstrom": 2.795}}}, "spectrum": {"note": "Near and below the gap it includes the defect states that so fast a quench leaves.", "photon_energy_ev": [0.4, 0.9, 1.4, 1.9, 2.4, 2.9, 3.4, 3.9], "epsilon_2": [0.088, 0.985, 4.618, 11.539, 15.163, 16.015, 14.768, 12.985]}, "notes_on_the_results": {"remarks": ["Cell 1 gave no response to a field. The electrons didn't reach self-consistency.", "HSE06's highest filled and lowest empty levels at Γ, which may be a defect's, lie 0.70, 1.09, 1.26, 1.01 eV apart in the cells. It puts the six levels on each side of the gap 0.33 eV further apart, on average, than r²SCAN does.", "The cells' own indices are 4.011, 3.824, 3.763, 4.032, and those cells' mean density is 5.107 g/cm³."]}, "run_times": ["melt and quench on a learned NEP in LAMMPS, and an anneal on PET-MAD-S 1.6, 6 runs (100 atoms): 903 to 1,024 s each on 4 vCPUs (AMD EPYC).", "r²SCAN+rVV10 relaxation in VASP, 6 runs (100 atoms): 1,187 to 2,370 s each on 16 vCPUs (AMD EPYC, Intel Xeon).", "r²SCAN response to a field in VASP, with no result: 3,949 s on 16 vCPUs (Intel Xeon).", "r²SCAN+rVV10 elastic constants in VASP, 6 runs (100 atoms): 1,019 to 1,588 s each on 16 vCPUs (AMD EPYC, Intel Xeon).", "HSE06 levels in VASP, 4 runs (100 atoms): 169 to 286 s each on 16 vCPUs (AMD EPYC).", "r²SCAN optical spectrum in VASP, 4 runs (100 atoms): 655 to 987 s each on 16 vCPUs (AMD EPYC).", "r²SCAN response to a field in VASP, 3 runs (100 atoms): 1,729 to 3,019 s each on 16 vCPUs (AMD EPYC, Intel Xeon).", "r²SCAN+rVV10 force constants in VASP, 3 runs (100 atoms): 792 to 1,407 s each on 16 vCPUs (AMD EPYC)."]}